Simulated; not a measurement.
{"formula": "CsRb2AlSb2", "space_group": "Ibam", "property": "electric field gradients and quadrupole couplings", "method": {"name": "r²SCAN+rVV10", "program": "dft", "known_error": "In our tests on 74 crystals, 83 quadrupole couplings of various elements lay typically 10% from the measured ones, and within 25% four times in five, though small ones can be far off."}, "notes": ["The gradients are for atoms at rest. Vzz is the tensor's principal value of largest size. A coupling is the size of eQVzz/h, for the isotope's tabulated quadrupole moment Q (Stone, IAEA, INDC(NDS)-0833, 2021).", "Spin–orbit coupling is left out, which can move the gradients at and beside Sb. In our tests it moved some heavy elements' by next to nothing, and Bi's in Bi₂Se₃ by over half.", "The remaining notes are on the crystal's structure and ground state.", "Without spin–orbit coupling, a narrow gap in r²SCAN+rVV10 of a compound of Sb, Te, Hg or Tl can be too wide as well as too narrow."], "values": {"sites": {"Cs": {"Vzz_1e21_V_per_m2": -15.9, "asymmetry": 0.11, "isotope": "133Cs", "quadrupole_coupling_size_MHz": 1.32, "highest_NQR_line_MHz": 0.282}, "Rb": {"Vzz_1e21_V_per_m2": -5.91, "asymmetry": 0.65, "isotope": "87Rb", "quadrupole_coupling_size_MHz": 19.1, "highest_NQR_line_MHz": 10.2}, "Al": {"Vzz_1e21_V_per_m2": 0.21, "asymmetry": 0.65, "isotope": "27Al", "quadrupole_coupling_size_MHz": 0.744, "highest_NQR_line_MHz": 0.209}, "Sb": {"Vzz_1e21_V_per_m2": -17.4, "asymmetry": 0.39, "Vzz_axis": "at 87° to its shortest bond (to Al)", "isotope": "121Sb", "quadrupole_coupling_size_MHz": 229, "highest_NQR_line_MHz": 66.7}}}, "structure": {"cell": {"a": 9.149, "b": 15.042, "c": 7.304}, "sites": [["Cs", "4a", 0, 0, 0.25], ["Rb", "8j", 0.1947, 0.3245, 0], ["Al", "4b", 0.5, 0, 0.25], ["Sb", "8j", 0.1691, 0.5914, 0]], "relaxed_in": "r²SCAN+rVV10", "starting_structure": "a calculated one from the Open Quantum Materials Database"}, "ground_state": {"method": "r²SCAN+rVV10", "program": "dft", "energy_above_hull_meV_per_atom": 23, "magnetic_order": "none"}, "notes_on_the_results": {"notes": ["By Löwdin's projections, Sb's p orbital along the axis of Vzz holds 1.55 electrons, and the two across it 1.28 each on average. These counts move charge from anions to cations, so they compare only between sites with like neighbours, and to about 0.03 electron. In our tests such counts followed large changes of a gradient, but not always those of about 10%."]}, "run_times": {"this_property": ["r²SCAN+rVV10 single point with electric field gradients (12 atoms, 75 k-points): 25 s on 4 vCPUs (Intel Xeon).", "r²SCAN+rVV10 single point (12 atoms, 75 k-points): 26 s on 4 vCPUs (Intel Xeon).", "Together these used 3.4 vCPU-minutes."]}}